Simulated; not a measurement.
{"formula": "CuCd2GaS4", "space_group": "Cm", "property": "band gap under pressure", "method": {"name": "r²SCAN, from cells of slightly less and more volume with the shape and atoms relaxed, at 0 K", "program": "dft", "known_error": "In our tests of r²SCAN on nine mostly stiff crystals without moments, the gap's dE/d ln V was on average 1.0 eV from the measured one and its dE/dP 7 meV per GPa, though a soft crystal's error per GPa can be many times that."}, "notes": ["The remaining notes are on the crystal's structure and ground state.", "r²SCAN puts Cu's and Ag's filled d levels too high, so such a compound's gap is typically 0.6 to 1.1 eV too narrow, and can close."], "values": {"gap_slope_with_pressure_meV_per_GPa": 59.4, "gap_slope_with_log_volume_eV": -3.77, "least_direct_gap_slope_with_log_volume_eV": -3.77, "hydrostatic_bulk_modulus_GPa": 63.5}, "structure": {"cell": {"a": 14.671, "b": 3.923, "c": 6.804, "beta": 116.66}, "sites": [["Cu", "2a", 0, 0, 0], ["Cd", "2a", 0.2404, 0, 0.8885], ["Cd", "2a", 0.744, 0, 0.4193], ["Ga", "2a", 0.4957, 0, 0.4688], ["S", "2a", 0.045, 0, 0.6993], ["S", "2a", 0.3212, 0, 0.3088], ["S", "2a", 0.5526, 0, 0.2066], ["S", "2a", 0.8247, 0, 0.8229]], "relaxed_in": "r²SCAN", "starting_structure": "a calculated one from the Alexandria database"}, "ground_state": {"method": "r²SCAN", "program": "dft", "energy_above_hull_meV_per_atom": 74, "band_gap_eV": 0.28, "magnetic_order": "none"}, "notes_on_the_results": {"notes": ["With 1% less and more volume (steps of 0.01 in ln V), and the shape and atoms relaxed, the pressure changes by +0.65 and −0.62 GPa, which is a bulk modulus of 63.5 GPa. Each 1% of volume changes a by 0.28%, b by 0.36% and c by 0.43%, and the angles too.", "The r²SCAN gap changes by +37 meV when squeezed and by −38 meV when stretched, so dE/d ln V is −3.77 eV and dE/dP is 59.4 meV per GPa.", "The gap stays direct, so the least direct gap has nearly the same slope."]}, "run_times": {"this_property": ["r²SCAN relaxation in a fixed cell, 7 runs (8 atoms, 240 k-points): from 13 s (2 steps) to 26 s (6 steps) on 16 vCPUs, summing to 2.4 min.", "r²SCAN single point with band energies, 3 runs (8 atoms, 135 k-points, bands at 204 k-points): 15 to 21 s each on 16 vCPUs (AMD EPYC), summing to 53 s.", "Together these used 52 vCPU-minutes."]}}